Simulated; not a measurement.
{"material": "amorphous SiO₂/largely crystalline HfO₂ with an oxide layer of 75% Dy and 25% Lu", "family": "dipole layers between amorphous silica and largely crystalline hafnia", "design": {"dopant": "Dy", "codopant": "Lu", "share": 25}, "added_cations_1e14_per_cm2": {"Dy": 5.44, "Lu": 1.81}, "method": "Learned potentials made this structure. NEP89 quenched the two films, and PET-MAD relaxed them, and then, with every mass set to 25 u, melted the middle of the stack at 5000 K, held it at 3200 K for 4.5 ps, cooled it to 1400 K in 9 ps and then to 100 K, and relaxed it. r²SCAN in our DFT code at 500 eV (PAW, Γ point, dipole correction) then relaxed it for up to 12 steps, towards 0.12 eV/Å. Atoms tagged 0 stayed where the potentials put them, and those tagged 2 moved as one body. The undoped stacks' and crystalline oxides' values were calculated beforehand in our DFT code, with the same PAW files. A threshold shift is the vacuum step of a blank, which is the same stack with a layer of HfO₂, less this stack's. The learned potential is poor for open 4f shells, so it melted Y in place of Dy, and only the DFT relaxation tells the two apart. There Dy is trivalent, with its 4f electrons held in the core, so their levels are left out of the gap.", "check_against_measurements": "This method missed its check: for six elements, differences between mean shifts were 0.32 V off, where 0.25 was allowed and predicting no change gives 0.44. That supports a large change's direction, and not its size. The other quantities are unchecked. Measured with Dy alone, in other stacks: about −0.25 V from a 1 nm cap, of which an unknown share reached the interface (Van Elshocht et al., Journal of Vacuum Science and Technology B 27, 209, 2009). No measured shift was compared for Lu.", "limits": "There is no silicon channel, gate metal or fixed charge, and the layer was put at the interface by hand. The potentials have no explicit long-range electrostatics. PET-MAD's energies favour large dipoles more than r²SCAN's do, so it probably exaggerates differences between layers. The slab's free faces can set its gap. The melt's height is fixed by an assumed volume for each oxide, which the added thickness mostly repeats.", "note": "This is one small glass. Its step scatters from glass to glass by 0.6 to 1.2 V, depending on the layer, so only the mean of many is a prediction. A state's shares are as our DFT code divides it among the atoms, and another division would give other shares.", "caution": "Some of these results are doubtful; see the notes after them.", "zero_of_the_shifts": "The blank only adds HfO₂ to HfO₂, which should shift nothing, yet its vacuum step lies 0.26 ± 0.05 V from that of the stack with no layer, for an unknown cause. So the zero of these shifts is unsure by about that much, and those from the blank were mostly more negative than the measured ones.", "threshold_shift_of_all_cells_V": {"mean": -0.38, "standard_error": 0.07, "cells": 128, "mean_from_the_stack_with_no_layer": -0.116}, "r2SCAN": {"vacuum_step_hafnia_less_silica_eV": -0.448, "slab_gap_eV": 3.851, "highest_filled_state_shares": {"O": 0.95, "Si": 0.0, "Hf": 0.05, "Dy": 0.0, "Lu": 0.0}, "lowest_empty_state_shares": {"O": 0.53, "Si": 0.01, "Hf": 0.23, "Dy": 0.2, "Lu": 0.03}, "threshold_shift_V": -1.096, "largest_force_left_eV_per_angstrom": 0.074, "dopants": {"Dy": {"effective_coordination_number": 4.96, "oxygen_bond_angstrom": 2.259, "share_of_its_oxygens_on_Si": 0.38, "share_of_its_oxygens_on_Hf": 0.58}, "Lu": {"effective_coordination_number": 5.08, "oxygen_bond_angstrom": 2.226, "share_of_its_oxygens_on_Si": 0.45, "share_of_its_oxygens_on_Hf": 0.36}}, "Si_O_Si_bridges": 44, "oxygens_on_one_Si": 9, "O_O_bonds": 0}, "structure_from_the_learned_potentials": {"cell_angstrom": [10.5, 10.5, 29.0], "elements": "O Si Si Si O O O Si O O O O O O O Si O O Si Si O O Si O O Si O O Si O Si O Si O Si O O O Si O O O O O Si Si O O O Si O O O O Si O O Si O O O O O Si O Si O Si Si Si O O O O O Hf O Hf O O Hf Hf Hf Hf Hf O O O Hf O O O O Hf O Hf O O O O O O O O O O O O O Hf O Hf Hf O Hf Hf O O O O Hf Hf O O O Hf O O Hf O Hf Hf Hf O O O Hf O O O O Hf O O O Dy O O O O O O Dy O Lu O Dy O O Dy Lu O Dy Dy", "tags": "11101010011010101100010010001110100001111110111101101010100001010011101011112111111121212122222122121222122212212221111121112221112222112212212111111111111111111111", "positions_angstrom": [[2.95, 4.986, 14.916], [6.636, 8.547, 10.352], [3.124, 4.022, 13.554], [6.634, 8.382, 7.405], [0.275, 8.86, 10.476], [3.826, 2.789, 8.72], [6.941, 9.786, 11.37], [9.465, 2.589, 8.173], [0.504, 2.255, 7.709], [8.257, 5.692, 13.024], [2.522, 4.956, 12.296], [0.215, 10.23, 7.667], [7.531, 7.285, 10.649], [9.564, 5.928, 5.986], [5.035, 8.254, 10.514], [0.152, 10.073, 6.031], [0.467, 3.157, 11.355], [4.158, 5.507, 10.233], [8.408, 1.641, 5.736], [4.251, 2.934, 7.181], [5.741, 6.997, 7.407], [2.667, 9.456, 11.018], [5.97, 5.375, 7.328], [7.142, 5.053, 6.264], [8.702, 4.573, 10.53], [5.689, 0.572, 5.998], [8.088, 7.968, 6.862], [10.138, 7.206, 8.296], [1.47, 1.888, 11.215], [4.668, 3.669, 13.467], [5.648, 4.799, 10.228], [8.391, 1.663, 7.371], [4.283, 2.251, 10.181], [6.766, 9.087, 8.848], [2.854, 0.858, 6.044], [1.548, 0.157, 5.372], [4.211, 0.313, 5.328], [1.29, 1.045, 9.842], [0.178, 7.276, 9.921], [6.248, 1.292, 12.916], [6.541, 5.252, 11.473], [5.323, 0.17, 15.81], [3.012, 2.353, 11.18], [4.683, 4.481, 6.881], [0.189, 9.658, 14.428], [3.931, 8.664, 11.59], [3.456, 8.618, 15.164], [9.201, 2.213, 9.725], [3.076, 2.492, 6.119], [9.325, 3.192, 11.007], [1.704, 6.585, 10.17], [6.43, 4.784, 8.764], [9.788, 6.611, 11.073], [9.149, 4.119, 7.777], [8.237, 5.94, 11.389], [2.651, 0.53, 7.654], [1.126, 8.918, 13.154], [9.586, 7.378, 6.763], [9.504, 0.503, 5.338], [8.792, 3.213, 5.338], [6.974, 1.133, 5.148], [4.966, 0.802, 10.465], [6.045, 9.573, 6.493], [1.166, 9.573, 11.625], [5.433, 1.809, 7.035], [8.686, 4.574, 6.283], [1.036, 0.638, 12.169], [5.742, 0.282, 11.804], [2.901, 6.03, 11.15], [1.196, 0.878, 8.288], [4.618, 9.787, 12.608], [10.424, 8.464, 5.866], [8.599, 0.345, 16.537], [8.055, 10.236, 19.355], [1.279, 2.64, 20.255], [8.518, 2.436, 16.753], [10.073, 1.233, 22.037], [3.076, 3.241, 19.555], [4.756, 7.876, 20.173], [4.435, 6.409, 17.02], [1.335, 1.533, 17.047], [10.036, 3.402, 19.576], [0.757, 6.949, 18.566], [6.65, 8.936, 19.712], [6.573, 5.012, 23.426], [7.997, 7.515, 20.167], [4.824, 8.964, 23.79], [8.41, 3.944, 18.19], [4.824, 7.596, 22.32], [3.154, 5.295, 19.159], [3.068, 3.761, 21.84], [6.572, 6.48, 22.031], [10.076, 3.761, 21.843], [10.072, 5.01, 23.428], [3.07, 1.232, 22.034], [9.527, 10.054, 18.112], [4.82, 3.715, 23.79], [1.325, 8.96, 23.792], [4.91, 9.949, 18.49], [10.072, 6.48, 22.035], [8.168, 6.047, 16.516], [1.324, 3.714, 23.802], [1.322, 0.903, 23.852], [8.322, 0.907, 23.851], [6.65, 1.994, 17.865], [8.319, 6.158, 23.849], [6.58, 3.759, 21.842], [4.824, 0.905, 23.844], [10.385, 2.622, 15.907], [4.823, 2.346, 22.319], [6.58, 9.009, 21.837], [4.887, 6.335, 18.93], [1.322, 7.595, 22.317], [1.321, 6.157, 23.849], [8.323, 7.597, 22.318], [3.069, 4.814, 16.928], [1.644, 7.922, 19.974], [8.352, 2.555, 20.279], [10.004, 1.736, 18.299], [10.119, 5.462, 19.212], [10.072, 10.257, 23.423], [8.172, 6.22, 18.413], [1.158, 0.211, 15.214], [7.638, 2.693, 15.001], [3.074, 6.481, 22.035], [6.575, 10.261, 23.422], [10.075, 9.01, 21.836], [6.994, 8.489, 14.973], [6.67, 3.223, 19.473], [4.402, 3.468, 17.797], [1.322, 2.348, 22.326], [8.324, 2.35, 22.324], [3.072, 10.257, 23.421], [8.328, 3.715, 23.801], [9.626, 7.965, 18.081], [9.33, 10.162, 13.799], [3.071, 5.01, 23.426], [6.576, 1.232, 22.032], [6.483, 7.64, 18.111], [4.824, 6.157, 23.852], [8.326, 8.964, 23.793], [4.751, 1.278, 17.474], [3.072, 9.009, 21.835], [4.899, 2.506, 20.192], [1.081, 10.169, 18.083], [10.444, 3.586, 13.937], [8.731, 2.801, 12.442], [1.705, 3.5, 17.811], [3.004, 1.312, 18.706], [2.034, 2.835, 13.688], [5.462, 3.233, 10.668], [3.366, 7.267, 12.186], [2.896, 9.745, 19.651], [0.01, 8.309, 15.31], [5.336, 8.431, 16.252], [6.472, 5.212, 19.274], [7.403, 0.126, 14.614], [3.168, 1.605, 16.171], [1.741, 6.422, 16.941], [8.757, 6.966, 14.746], [6.729, 3.503, 13.129], [0.153, 5.634, 14.414], [3.338, 0.165, 14.555], [1.806, 7.022, 14.717]]}, "structure_after_r2SCAN": {"cell_angstrom": [10.5, 10.5, 29.0], "elements": "O Si Si Si O O O Si O O O O O O O Si O O Si Si O O Si O O Si O O Si O Si O Si O Si O O O Si O O O O O Si Si O O O Si O O O O Si O O Si O O O O O Si O Si O Si Si Si O O O O O Hf O Hf O O Hf Hf Hf Hf Hf O O O Hf O O O O Hf O Hf O O O O O O O O O O O O O Hf O Hf Hf O Hf Hf O O O O Hf Hf O O O Hf O O Hf O Hf Hf Hf O O O Hf O O O O Hf O O O Dy O O O O O O Dy O Lu O Dy O O Dy Lu O Dy Dy", "tags": "11101010011010101100010010001110100001111110111101101010100001010011101011112111111121212122222122121222122212212221111121112221112222112212212111111111111111111111", "positions_angstrom": [[2.889, 5.054, 14.741], [6.677, 8.557, 10.354], [3.063, 4.047, 13.43], [6.634, 8.382, 7.405], [0.266, 8.877, 10.43], [3.826, 2.789, 8.72], [6.966, 9.805, 11.362], [9.465, 2.589, 8.173], [0.504, 2.255, 7.709], [8.281, 5.657, 12.975], [2.506, 4.945, 12.137], [0.215, 10.23, 7.667], [7.609, 7.32, 10.627], [9.564, 5.928, 5.986], [5.085, 8.234, 10.525], [0.152, 10.073, 6.031], [0.445, 3.166, 11.293], [4.162, 5.552, 10.145], [8.408, 1.641, 5.736], [4.251, 2.934, 7.181], [5.741, 6.997, 7.407], [2.678, 9.436, 10.925], [5.97, 5.375, 7.328], [7.142, 5.053, 6.264], [8.69, 4.577, 10.488], [5.689, 0.572, 5.998], [8.088, 7.968, 6.862], [10.138, 7.206, 8.296], [1.479, 1.916, 11.223], [4.602, 3.662, 13.391], [5.635, 4.833, 10.207], [8.391, 1.663, 7.371], [4.3, 2.262, 10.169], [6.766, 9.087, 8.848], [2.854, 0.858, 6.044], [1.548, 0.157, 5.372], [4.211, 0.313, 5.328], [1.281, 1.059, 9.844], [0.187, 7.291, 9.895], [6.209, 1.355, 12.816], [6.528, 5.326, 11.432], [5.276, 0.273, 15.651], [3.037, 2.324, 11.172], [4.683, 4.481, 6.881], [0.183, 9.708, 14.33], [3.94, 8.671, 11.543], [3.404, 8.762, 15.008], [9.168, 2.194, 9.707], [3.076, 2.492, 6.119], [9.303, 3.189, 10.968], [1.722, 6.631, 10.084], [6.43, 4.784, 8.764], [9.836, 6.586, 11.053], [9.149, 4.119, 7.777], [8.264, 5.945, 11.351], [2.651, 0.53, 7.654], [1.119, 8.924, 13.07], [9.586, 7.378, 6.763], [9.504, 0.503, 5.338], [8.792, 3.213, 5.338], [6.974, 1.133, 5.148], [5.012, 0.817, 10.369], [6.045, 9.573, 6.493], [1.186, 9.588, 11.556], [5.433, 1.809, 7.035], [8.686, 4.574, 6.283], [1.105, 0.637, 12.157], [5.747, 0.304, 11.73], [2.902, 6.062, 11.06], [1.196, 0.878, 8.288], [4.606, 9.832, 12.525], [10.424, 8.464, 5.866], [8.548, 0.437, 16.393], [7.964, 10.383, 19.2], [1.166, 2.788, 20.051], [8.448, 2.533, 16.632], [9.945, 1.373, 21.828], [2.974, 3.369, 19.371], [4.63, 8.026, 19.961], [4.391, 6.513, 16.787], [1.288, 1.641, 16.894], [9.922, 3.553, 19.409], [0.666, 7.098, 18.345], [6.541, 9.103, 19.522], [6.445, 5.152, 23.216], [7.876, 7.657, 19.966], [4.696, 9.104, 23.581], [8.324, 4.092, 18.008], [4.696, 7.736, 22.111], [3.142, 5.4, 18.959], [2.94, 3.901, 21.631], [6.445, 6.619, 21.822], [9.948, 3.901, 21.634], [9.944, 5.15, 23.219], [2.943, 1.372, 21.825], [9.458, 10.19, 17.994], [4.692, 3.854, 23.581], [1.197, 9.1, 23.582], [4.865, 10.117, 18.367], [9.944, 6.62, 21.826], [8.102, 6.206, 16.33], [1.197, 3.854, 23.593], [1.194, 1.043, 23.643], [8.195, 1.047, 23.642], [6.593, 2.102, 17.702], [8.191, 6.298, 23.64], [6.452, 3.899, 21.633], [4.696, 1.045, 23.635], [10.314, 2.739, 15.764], [4.695, 2.486, 22.11], [6.452, 9.149, 21.628], [4.815, 6.501, 18.706], [1.194, 7.735, 22.108], [1.194, 6.297, 23.64], [8.195, 7.737, 22.108], [3.038, 4.9, 16.745], [1.53, 8.04, 19.775], [8.23, 2.702, 20.074], [9.93, 1.859, 18.147], [10.051, 5.607, 19.001], [9.945, 10.397, 23.214], [8.091, 6.369, 18.229], [1.118, 0.308, 15.079], [7.561, 2.77, 14.894], [2.946, 6.621, 21.826], [6.447, 10.4, 23.212], [9.947, 9.15, 21.627], [6.956, 8.598, 14.791], [6.553, 3.381, 19.277], [4.373, 3.573, 17.602], [1.194, 2.488, 22.117], [8.197, 2.49, 22.115], [2.944, 10.397, 23.212], [8.2, 3.855, 23.592], [9.52, 8.105, 17.905], [9.307, 10.133, 13.674], [2.944, 5.149, 23.217], [6.448, 1.371, 21.823], [6.395, 7.805, 17.906], [4.696, 6.297, 23.643], [8.198, 9.104, 23.584], [4.695, 1.404, 17.305], [2.944, 9.149, 21.626], [4.797, 2.631, 19.991], [1.02, 10.28, 17.944], [10.371, 3.739, 13.84], [8.694, 2.806, 12.39], [1.667, 3.619, 17.613], [2.919, 1.441, 18.509], [1.943, 2.886, 13.547], [5.451, 3.274, 10.67], [3.359, 7.274, 12.136], [2.83, 9.857, 19.472], [0.031, 8.389, 15.252], [5.292, 8.545, 16.048], [6.38, 5.366, 19.059], [7.396, 0.216, 14.482], [3.114, 1.727, 15.996], [1.716, 6.512, 16.783], [8.753, 7.114, 14.587], [6.683, 3.555, 13.063], [0.132, 5.775, 14.303], [3.287, 0.305, 14.391], [1.809, 7.121, 14.604]]}, "notes_on_the_results": {"known_limit": "Where our DFT code holds a lanthanide's 4f shell in the core, it uses pslibrary's PAW files with an added f projector. That projector was set by agreement with VASP, so a repeat in VASP isn't wholly independent. "}, "run_times": ["melt and quench of 2 cells with the learned potential PET-MAD, 64 runs (164 atoms): 1,991 to 6,834 s each on 4 vCPUs (AMD EPYC, Intel Xeon).", "r²SCAN relaxation in our DFT code, 128 runs (164 atoms): 151 to 884 s each on 16 vCPUs (AMD EPYC, Intel Xeon).", "HSE06 single point in our DFT code, 4 runs (164 atoms): 485 to 964 s each on 16 vCPUs (AMD EPYC, Intel Xeon)."]}